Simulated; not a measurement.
{"formula": "TmRuGe", "space_group": "Pnma", "property": "electric field gradients and quadrupole couplings", "method": {"name": "r²SCAN", "program": "our DFT code", "known_error": "In our tests on 74 crystals, 83 quadrupole couplings of various elements lay typically 10% from the measured ones, and within 25% four times in five, though small ones can be far off."}, "notes": ["The gradients are for atoms at rest. Vzz is the tensor's principal value of largest size. A coupling is the size of eQVzz/h, for the isotope's tabulated quadrupole moment Q (Stone, IAEA, INDC(NDS)-0833, 2021).", "In our tests on five metals of lanthanides with 4f in the core, each relaxed in both codes, our DFT code's and VASP's gradients at atoms other than the lanthanide and Pt differed by up to a quarter, and small ones and their asymmetries by more.", "Any hyperfine field from the 4f moments of Tm is left out.", "The remaining notes are on the crystal's structure and ground state.", "Tm is calculated as trivalent, with its 4f electrons held in the core, so their moment and levels are left out. Its PAW file is pslibrary's, regenerated with an added f projector that was set by agreement with VASP."], "caution": "Some of these results are doubtful; see the notes after them.", "values": {"sites": {"Tm": {"Vzz_1e21_V_per_m2": null}, "Ru": {"Vzz_1e21_V_per_m2": 5.52, "asymmetry": 0.26, "isotope": "101Ru", "quadrupole_coupling_size_MHz": 61.4, "highest_NQR_line_MHz": 18.2}, "Ge": {"Vzz_1e21_V_per_m2": 5.92, "asymmetry": 0.07, "Vzz_axis": "at 55° to its shortest bond (to Ru)", "isotope": "73Ge", "quadrupole_coupling_size_MHz": 28.1, "highest_NQR_line_MHz": 4.68}}}, "structure": {"cell": {"a": 6.928, "b": 4.362, "c": 7.151}, "sites": [["Tm", "4c", 0.013, 0.25, 0.1928], ["Ru", "4c", 0.3448, 0.25, 0.9376], ["Ge", "4c", 0.2044, 0.25, 0.6069]], "relaxed_in": "r²SCAN", "starting_structure": "a calculated one from the Materials Project"}, "ground_state": {"method": "r²SCAN", "program": "our DFT code", "energy_above_hull_meV_per_atom": 0, "magnetic_order_without_4f_moments": "none"}, "notes_on_the_results": {"notes": ["In 10²¹ V/m², Vzz comes out as −6.73 (asymmetry 0.96) at Tm. That isn't given as a value, since the 4f electrons are frozen as a round shell, which leaves out their own gradient.", "Among the atoms of Ge, Vzz lies along 2 different directions.", "By Löwdin's projections, Ge's p orbital along the axis of Vzz holds 0.96 electrons, and the two across it 1.01 each on average. These counts move charge from anions to cations, so they compare only between sites with like neighbours, and to about 0.03 electron. In our tests an imbalance of under 0.2 electron followed the gradient poorly.", "At Ru, a coarser mesh of k-points may change the gradient by up to a quarter, or by 0.04 × 10²¹ V/m² where it is small.", "Where the asymmetry is near 1, Vzz's sign and axis say little.", "The remaining notes are on the crystal's structure and ground state.", "Learned potentials relaxed some other structures of this formula and put them higher, and DFT didn't calculate them, so one may still be lower."]}, "run_times": {"this_property": ["Our DFT code, r²SCAN single point with electric field gradients (12 atoms, 882 k-points): 22 s on 16 vCPUs (AMD EPYC).", "Our DFT code, r²SCAN single point with electric field gradients (12 atoms, 400 k-points): 31 s on 4 vCPUs (AMD EPYC).", "Our DFT code, r²SCAN single point (12 atoms, 400 k-points): 47 s on 4 vCPUs (AMD EPYC).", "Together these used 11 vCPU-minutes."]}}